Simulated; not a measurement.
{"formula": "La4IrNSe2", "space_group": "P2/m", "property": "electric field gradients and quadrupole couplings", "method": {"name": "r²SCAN+rVV10", "program": "dft", "known_error": "These runs use's own PAW data, which differ from the ground state's."}, "notes": ["The gradients are for atoms at rest. Vzz is the tensor's principal value of largest size. A coupling is the size of eQVzz/h, for the isotope's tabulated quadrupole moment Q (Stone, IAEA, INDC(NDS)-0833, 2021). A site's number counts its element's sites in the structure's order.", "Spin–orbit coupling is left out, which can move the gradients at and beside Ir. In our tests it moved some heavy elements' by next to nothing, and Bi's in Bi₂Se₃ by over half."], "caution": "Some of these results are doubtful; see the notes after them.", "structure": {"cell": {"a": 6.965, "b": 4.135, "c": 7.394, "beta": 106.73}, "sites": [["La", "2m", 0.26, 0, 0.7873], ["La", "2n", 0.2703, 0.5, 0.2133], ["Ir", "1a", 0, 0, 0], ["N", "1e", 0.5, 0.5, 0], ["Se", "1f", 0, 0.5, 0.5], ["Se", "1g", 0.5, 0, 0.5]], "relaxed_in": "r²SCAN+rVV10", "starting_structure": "a calculated one from the Alexandria database"}, "values": {"sites": {"La1": {"Vzz_1e21_V_per_m2": 6.13, "asymmetry": 0.41, "isotope": "139La", "quadrupole_coupling_size_MHz": 30.5, "highest_NQR_line_MHz": 6.43}, "La2": {"Vzz_1e21_V_per_m2": -4.69, "asymmetry": 0.67, "isotope": "139La", "quadrupole_coupling_size_MHz": 23.3, "highest_NQR_line_MHz": 4.77}, "Ir": {"Vzz_1e21_V_per_m2": 40.0, "asymmetry": 0.26, "Vzz_axis": "towards a neighbouring La", "isotope": "191Ir", "quadrupole_coupling_size_MHz": 790, "highest_NQR_line_MHz": 400}, "N": {"Vzz_1e21_V_per_m2": -3.51, "asymmetry": 0.02, "isotope": "14N", "quadrupole_coupling_size_MHz": 1.74, "highest_NQR_line_MHz": 1.31}, "Se1": {"Vzz_1e21_V_per_m2": 3.21, "asymmetry": 0.27}, "Se2": {"Vzz_1e21_V_per_m2": -3.72, "asymmetry": 0.83}}}, "ground_state": {"method": "r²SCAN+rVV10", "program": "dft", "energy_above_hull_meV_per_atom": 72, "magnetic_order": "none"}, "notes_on_the_results": {"notes": ["By Löwdin's projections in the DFT code, Ir's d orbitals hold 8.12 electrons, and dxy + dx²−y² − (dxz + dyz)/2 − dz² is +0.10, with z along the axis of Vzz. These counts move charge from anions to cations, so they compare only between sites with like neighbours, and to about 0.03 electron. A positive imbalance makes Vzz more positive, but uneven p orbitals, which aren't counted, often outweigh it.", "The gradient at Ir is less sure than the known error says.", "At La1, La2, N, Se1 and Se2, a coarser mesh of k-points may change the gradient by up to a quarter, or by 0.04 × 10²¹ V/m² where it is small.", "Where the asymmetry is near 1, Vzz's sign and axis say little."]}, "run_times": {"this_property": ["r²SCAN+rVV10 single point with electric field gradients (8 atoms, 1,980 k-points): 94 s on 16 vCPUs (Intel Xeon).", "r²SCAN+rVV10 single point with electric field gradients on a coarser k-mesh as a check (8 atoms, 972 k-points): 3.0 min on 4 vCPUs (Intel Xeon).", "r²SCAN+rVV10 single point (8 atoms, 420 k-points): 17 s on 16 vCPUs (AMD EPYC).", "Together these used 42 vCPU-minutes."]}}